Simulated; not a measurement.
{"formula": "Cu2MgCr4S8", "space_group": "R-3m", "property": "relaxed structure and formation energy", "method": {"name": "r²SCAN", "program": "dft", "known_error": "On compounds other than oxides and halides in our tests, it missed measured formation enthalpies by 0.06 eV per atom and volumes by 1.6% on average. Its competing phases and elements may have used one too. Put on one zero, their energies agreed within 0.13 meV per atom in nine of ten, but about one magnetic run in fifty ended in another state."}, "notes": ["A learned potential took the relaxation's first steps, and DFT finished it. No distortion of lower symmetry was looked for, except any that an order of spins or orbitals brings, so the crystal may be unstable against one.", "The hull is built from a list of measured and predicted phases of these elements, in the same method. Most of those were relaxed by a learned potential and then loosely by DFT, which in a few left the potential's cell as it was.", "In our tests the cohesive energies of 22 transition metals missed by 0.4 eV per atom on average, and a compound carries its elements' errors in proportion.", "A label such as Cr1 counts that element's sites, in the structure's order.", "The relaxed crystal is itself among the listed phases, one from the Materials Project.", "r²SCAN can choose the wrong magnetic order, or give one to a crystal that really has none."], "caution": "Some of these results are doubtful; see the notes after them.", "values": {"formation_energy_eV_per_atom": -0.978, "energy_above_hull_meV_per_atom": 20, "cohesive_energy_eV_per_atom": 4.12, "band_gap_eV": 0.49, "gap_is_direct": false, "least_direct_gap_eV": 0.82, "density_g_per_cm3": 4.06, "volume_Å3_per_atom": 16.8, "magnetic_order": "ferromagnetic", "kind_of_order_is_decided_in_this_method": true, "net_moment_μB_per_formula_unit": 12.0, "dimensions_of_bonding": 3, "is_polar": false, "nearest_neighbours_Å": {"Cu–S": 2.19, "Cr–S": 2.37, "Cu–Mg": 2.51}, "neighbours": {"Cu": "4 S (1 at 2.19 and 3 at 2.38 Å) and 1 Mg at 2.51 Å [CuS₄ tetrahedron, angles 102 to 116°]", "Mg": "2 Cu at 2.51 Å and 6 S at 2.58 Å [MgS₆ octahedron]", "Cr1": "6 S at 2.44 Å [CrS₆ octahedron, angles 85 to 95°]", "Cr2": "6 S (2 at 2.37 and 4 at 2.45 Å) [CrS₆ octahedron, angles 85 to 95°]", "S1": "1 Cu at 2.19 Å and 3 Cr at 2.37 Å", "S2": "1 Cu at 2.38 Å, 3 Cr (1 at 2.44 and 2 at 2.45 Å) and 1 Mg at 2.58 Å"}, "shortest_distances_of_other_pairs_Å": {"Mg–Cr": 3.5, "Cr–Cr": 3.5, "Cu–Cr": 3.98}, "lowest_mixture_of_other_formulas": [{"formula": "CuCr2S4", "space_group": "Fd-3m", "share_of_atoms": 0.467, "formation_energy_eV_per_atom": -0.89, "structure_is_from": "the Materials Project"}, {"formula": "MgCr2S4", "space_group": "Fd-3m", "share_of_atoms": 0.467, "formation_energy_eV_per_atom": -1.248, "structure_is_from": "the Materials Project"}, {"formula": "Cu", "share_of_atoms": 0.067}], "energy_above_that_mixture_meV_per_atom": 20}, "structure": {"cell": {"a": 6.999, "c": 17.822}, "sites": [["Cu", "6c", 0, 0, 0.1406], ["Mg", "3a", 0, 0, 0], ["Cr", "3b", 0, 0, 0.5], ["Cr", "9e", 0.5, 0, 0], ["S", "6c", 0, 0, 0.2635], ["S", "18h", 0.1576, 0.8424, 0.5852]], "relaxed_in": "r²SCAN", "before_relaxation": {"source": "a calculated one from the Materials Project", "space_group": "R-3m", "cell": {"a": 7.008, "c": 17.913}, "sites": [["Cu", "6c", 0, 0, 0.1411], ["Mg", "3a", 0, 0, 0], ["Cr", "3b", 0, 0, 0.5], ["Cr", "9e", 0.5, 0, 0], ["S", "6c", 0, 0, 0.2642], ["S", "18h", 0.1565, 0.8435, 0.5855]]}}, "notes_on_the_results": {"notes": ["Through its 4 S, Cu shares a face with 1 Mg, and corners with 12 Cr. Through its 6 S, Mg shares faces with 2 Cu, edges with 6 Cr, and corners with 6 Cr. Through its 6 S, Cr1 shares edges with 6 Cr, and corners with 6 Cu and 6 Mg. Through its 6 S, Cr2 shares edges with 2 Mg and 6 Cr, and corners with 6 Cu.", "The formation energy is relative to fcc Cu, hcp Mg, antiferromagnetic bcc Cr and orthorhombic S₈.", "Learned potentials relaxed some other structures of this formula and put them higher, and DFT didn't calculate them, so one may still be lower. The nearest are in space groups P1 and I-4m2, and are estimated to lie about 15 and 280 meV per atom higher.", "The band gap is indirect, from Γ to the zone-boundary point k = (0, 0.5, 1). Both edges of the gap belong to the majority spin. The least direct gap within one spin lies at a point near k = (0, 0.42, 0.9). Here k is in the reciprocal axes of the conventional cell.", "Without a U, the gap in r²SCAN of a compound with moments on an open d shell can be several times too narrow."]}, "run_times": {"relaxation_and_ground_state": ["The learned potential PET-OMat, first guess at the structure, which DFT may not use (15 atoms): 14 s on 4 vCPUs (AMD EPYC).", "r²SCAN single point, 6 runs (15 atoms): from 11 s (50 k-points, spin-polarised) to 20 s (128 k-points, spin-polarised, light settings) on 4 vCPUs (AMD EPYC), summing to 98 s.", "r²SCAN single point, 9 runs (spin-polarised): from 9 s (15 atoms, 108 k-points, light settings) to 59 s (30 atoms, 108 k-points) on 16 vCPUs (AMD EPYC), summing to 3.9 min.", "r²SCAN relaxation, 2 runs (spin-polarised): 15 s (15 atoms, 108 k-points, 6 steps) and 36 s (30 atoms, 48 k-points, 5 steps) on 16 vCPUs (AMD EPYC).", "r²SCAN single point with band energies, 2 runs (15 atoms, 6×6×6 k-mesh, spin-polarised): 12 s (bands at 19 k-points) and 16 s (bands at 65 k-points) on 16 vCPUs (AMD EPYC).", "Together these used 91 vCPU-minutes."]}}